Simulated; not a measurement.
{"layers_of": "F", "formula": "F", "series": "Only the coverage changes.", "face": "TiSi(210)", "about": "Part of a network of reactions for the thermal atomic layer deposition of TiSi on itself. The slab was cut from the crystal at rev-vdW-DF2's lattice (a = 6.520, b = 3.632, c = 4.994 Å), and is 8.2 Å thick, with its lowest 56% of atoms held and Si outermost. In rev-vdW-DF2 it had the lowest surface energy of 38 endings of 9 low-index faces that aren't polar, each in its smallest cell, at chemical potentials midway between those of the film's equilibria with its two neighbouring solids. In rev-vdW-DF2's tests of this slab with Cl, CO and an adatom, a finer k-mesh than the energies' moved an energy of adsorption by up to 0.005 eV (0.3%), a wider cell (where the site was the same) by 0.006 eV (0.4%), and more held layers by 0.03 eV (1.6%), where the percentages are of those energies' mean size.", "method": "Plane-wave PAW DFT in our DFT code. rev-vdW-DF2 made the structures and vibrations, from starts that learned potentials proposed, and r²SCAN+rVV10, optB88-vdW and RPBE are single points on those structures. optB88-vdW is close kin to rev-vdW-DF2, so their agreement shows little. RPBE has no dispersion, so it binds large fragments too weakly, to the slab and to each other. A star marks what is adsorbed. Energies are electronic, with no zero-point energy unless they say so. PET-MAD ran with D3 dispersion. The slab is Ti32Si32, with its lowest 36 atoms held, in a cell of 0.97 nm² by 25 Å, with a dipole correction. Its k-mesh is 2×2 shifted for structures and 3×3 shifted for energies, which are extrapolated from a Gaussian smearing of 0.2 eV. Each energy had a search for lower electronic states. rev-vdW-DF2's also tested for a magnet, and the other methods have spin only where it found one. Each layer is the lowest that was found with every copy whole and touching the slab, and with no atom of the slab over about 1.8 Å from its site. It has to repeat with the cell, so an order that doesn't fit is missed. Copies may not come within bonding distance, of about 1.25 single bonds, except by metal, Si or B atoms, or as bare P. Nothing here tests a layer against breaking up, or against a compound of the film.", "known_errors": ["Against 9 binding energies of H, O and small molecules on Ru, Rh and Ir, derived from measurements, the mean absolute error was 0.33 eV (29% of the mean size) in rev-vdW-DF2, 0.49 (43%) in r²SCAN+rVV10, 0.33 (29%) in optB88-vdW and 0.29 (25%) in RPBE. In rev-vdW-DF2, all of them were too strong. RPBE's error is mostly that of NH₃ and two alkanes, which it binds too weakly or not at all. In rev-vdW-DF2, 7 differences between them of over 0.2 eV (0.61 on average) were 25% off, and 100% had the right sign. So rev-vdW-DF2 missed our pass mark (0.2 eV and 25%, with differences under 50% off and 85% right in sign). Trends between faces are barely tested. No measured case had a halogen, a precursor or a large ligand, or was on Mo or a compound.", "Against the 7 densest layers seen in vacuum on Ru and Rh, the mean absolute error was 0.10 of a layer (17% of the mean size) in rev-vdW-DF2, 0.14 (23%) in r²SCAN+rVV10, 0.10 (17%) in optB88-vdW and 0.08 (14%) in RPBE. Ours end where one more molecule binds by under 30 kT, partly at assumed temperatures, and Cl's and Br's were 56% and 31% too dense in rev-vdW-DF2, though slow sticking may limit the measured ones. Against 2 measured falls of binding with coverage on Ru, the mean absolute error was 0.18 eV (41% of the mean size) in rev-vdW-DF2, 0.15 (34%) in r²SCAN+rVV10, 0.18 (40%) in optB88-vdW and 0.07 (16%) in RPBE. So rev-vdW-DF2 met our pass mark (20% in the layers, and 0.2 eV and 50% in the falls). No measured case was of a large ligand, or on Mo or a compound.", "For 42 random fragments and faces, a search twice as long from another seed differed by 0.010 eV a copy on average over 216 counts (4% of their mean change with coverage), and 0.24 at worst, where no atom of the slab had moved by over 0.8 Å. Where one had, it was 0.037 eV a copy on average over 69 counts (11% of their mean change with coverage), and 0.23 at worst.", "In 54 random cases with no spin in the narrower cells, VASP's r²SCAN+rVV10 gave the changes in a copy's mean energy with coverage within 0.011 eV of this program's on average (2.4% of their mean size), and 0.05 eV at worst."], "search": "At each count the learned potential PET-MAD began 64 to 96 relaxations, of ordered and random arrangements and of changes to the lowest. Another learned potential also ranked the lowest, with short anneals. DFT relaxed up to 4 of each count, and a lower one may exist.", "reaction": "½ F2(g) → F*", "how_to_read": "A further copy's energy is the mean for those added since the row before. Structures have z from the clean slab's highest atom. Only the last listed copy vibrates, with everything else still, and it needn't be a typical one.", "clean_face_in_rev-vdW-DF2": {"sides_Å": [[10.96, 0.0], [-4.55, 8.89]], "repeats_of_its_smallest_cell": 2, "work_function_eV": 4.59, "highest_atoms_Å": "Si 6.18 3.92 -0.66; Si 3.90 8.36 -0.66; Si 1.31 2.72 -0.66; Si -0.97 7.17 -0.66; Ti 3.59 3.91 -0.83; Ti 1.31 8.36 -0.83; Ti -0.22 0.63 -0.83; Ti -2.49 5.07 -0.83; Ti 5.59 6.35 -0.42; Ti 7.86 1.90 -0.42; Ti 0.66 5.27 -0.41; Ti 2.94 0.82 -0.42; Si 2.96 6.28 0.00; Si 5.24 1.83 0.00; Si -0.94 3.18 0.00; Si -3.21 7.63 0.00"}, "layers": [{"copies": 1, "per_nm²": 1.0, "each_further_copy_eV": {"rev-vdW-DF2": -4.17, "r²SCAN+rVV10": -4.32, "optB88-vdW": -4.25, "RPBE": -3.93, "range": "0.39 eV, 9% of their mean size (0.15 eV without RPBE)", "signs": "agree"}, "in_rev-vdW-DF2": {"copies_by_their_bonds": {"F to 1 Ti": 1}, "bonds_to_the_slab_Å": {"F–Ti": "1.79"}, "mean_bader_charge_e": -0.64, "work_function_eV": 5.04, "largest_move_of_a_slab_atom_Å": 0.39, "the_last_copy's_wavenumbers_cm-1": "102 131 561", "structure_Å": "F -1.76 9.82 1.75"}}, {"copies": 4, "per_nm²": 4.1, "each_further_copy_eV": {"rev-vdW-DF2": -4.06, "r²SCAN+rVV10": -4.21, "optB88-vdW": -4.13, "RPBE": -3.82, "range": "0.39 eV, 10% of their mean size (0.15 eV without RPBE)", "signs": "agree"}, "mean_of_all_copies_eV": {"rev-vdW-DF2": -4.09, "r²SCAN+rVV10": -4.23, "optB88-vdW": -4.16, "RPBE": -3.85}, "in_rev-vdW-DF2": {"copies_by_their_bonds": {"F to 1 Ti": 4}, "bonds_to_the_slab_Å": {"F–Ti": "1.78"}, "to_the_nearest_other_copy_Å": "4.99", "mean_bader_charge_e": -0.62, "work_function_eV": 6.2, "largest_move_of_a_slab_atom_Å": 0.39, "the_last_copy's_wavenumbers_cm-1": "99 130 580", "structure_Å": "F 2.74 0.91 1.74; F 5.55 6.13 1.74; F 0.47 5.36 1.74; F 7.82 1.68 1.74"}}, {"copies": 6, "per_nm²": 6.2, "each_further_copy_eV": {"rev-vdW-DF2": -3.5, "r²SCAN+rVV10": -3.77, "optB88-vdW": -3.55, "RPBE": -3.03, "range": "0.74 eV, 21% of their mean size (0.27 eV without RPBE)", "signs": "agree"}, "mean_of_all_copies_eV": {"rev-vdW-DF2": -3.89, "r²SCAN+rVV10": -4.08, "optB88-vdW": -3.96, "RPBE": -3.58}, "in_rev-vdW-DF2": {"copies_by_their_bonds": {"F to 1 Ti": 3, "F to 1 Si and 1 Ti": 2, "F to 1 Si and 2 Ti": 1}, "bonds_to_the_slab_Å": {"F–Si": "1.69 to 1.75", "F–Ti": "1.78 to 2.42"}, "to_the_nearest_other_copy_Å": "2.40 to 4.01", "mean_bader_charge_e": -0.73, "work_function_eV": 5.95, "largest_move_of_a_slab_atom_Å": 0.4, "the_last_copy_is_bonded": "F to 1 Si and 1 Ti", "the_last_copy's_wavenumbers_cm-1": "197 259 515", "structure_Å": "F 6.71 2.02 1.30; F 2.46 0.98 1.63; F 5.51 6.08 1.73; F 0.41 9.31 0.95; F 0.44 5.38 1.75; F 4.35 2.90 1.14"}}, {"copies": 8, "per_nm²": 8.2, "each_further_copy_eV": {"rev-vdW-DF2": -3.58, "r²SCAN+rVV10": -3.84, "optB88-vdW": -3.62, "RPBE": -3.11, "range": "0.73 eV, 21% of their mean size (0.26 eV without RPBE)", "signs": "agree"}, "mean_of_all_copies_eV": {"rev-vdW-DF2": -3.81, "r²SCAN+rVV10": -4.02, "optB88-vdW": -3.87, "RPBE": -3.46}, "in_rev-vdW-DF2": {"copies_by_their_bonds": {"F to 1 Si and 1 Ti": 4, "F to 1 Si and 2 Ti": 2, "F to 1 Ti": 2}, "bonds_to_the_slab_Å": {"F–Si": "1.70 to 1.82", "F–Ti": "1.78 to 2.38"}, "to_the_nearest_other_copy_Å": "2.40 to 3.53", "mean_bader_charge_e": -0.78, "work_function_eV": 5.68, "largest_move_of_a_slab_atom_Å": 0.4, "the_last_copy_is_bonded": "F to 1 Ti", "the_last_copy's_wavenumbers_cm-1": "99 131 574", "structure_Å": "F 2.65 4.87 0.92; F -2.26 8.64 1.31; F 4.36 6.50 1.31; F 2.00 7.32 1.08; F 0.14 5.38 1.62; F 6.36 8.12 0.87; F -3.08 6.22 1.09; F 7.78 1.66 1.74"}}, {"copies": 10, "per_nm²": 10.3, "each_further_copy_eV": {"rev-vdW-DF2": -3.55, "r²SCAN+rVV10": -3.83, "optB88-vdW": -3.6, "RPBE": -3.07, "range": "0.76 eV, 22% of their mean size (0.28 eV without RPBE)", "signs": "agree"}, "mean_of_all_copies_eV": {"rev-vdW-DF2": -3.76, "r²SCAN+rVV10": -3.98, "optB88-vdW": -3.82, "RPBE": -3.38}, "in_rev-vdW-DF2": {"copies_by_their_bonds": {"F to 1 Si and 1 Ti": 6, "F to 1 Si and 2 Ti": 3, "F to 1 Ti": 1}, "bonds_to_the_slab_Å": {"F–Si": "1.70 to 1.85", "F–Ti": "1.80 to 2.34"}, "to_the_nearest_other_copy_Å": "2.40 to 2.61", "mean_bader_charge_e": -0.81, "work_function_eV": 5.39, "largest_move_of_a_slab_atom_Å": 0.34, "the_last_copy_is_bonded": "F to 1 Si and 1 Ti", "the_last_copy's_wavenumbers_cm-1": "167 277 498", "structure_Å": "F 4.36 6.48 1.31; F -3.15 6.18 1.05; F 6.62 1.96 1.32; F 2.02 7.35 1.10; F 2.29 -0.35 1.31; F 0.13 5.40 1.61; F 0.19 9.35 0.88; F 2.59 4.91 0.91; F 10.90 -0.76 0.87; F 4.24 2.83 1.14"}}, {"copies": 12, "per_nm²": 12.3, "each_further_copy_eV": {"rev-vdW-DF2": -3.63, "r²SCAN+rVV10": -3.89, "optB88-vdW": -3.67, "RPBE": -3.17, "range": "0.72 eV, 20% of their mean size (0.26 eV without RPBE)", "signs": "agree"}, "mean_of_all_copies_eV": {"rev-vdW-DF2": -3.74, "r²SCAN+rVV10": -3.97, "optB88-vdW": -3.79, "RPBE": -3.35}, "in_rev-vdW-DF2": {"copies_by_their_bonds": {"F to 1 Si and 1 Ti": 8, "F to 1 Si and 2 Ti": 4}, "bonds_to_the_slab_Å": {"F–Si": "1.72 to 1.82", "F–Ti": "2.11 to 2.29"}, "to_the_nearest_other_copy_Å": "2.43 to 2.45", "mean_bader_charge_e": -0.83, "work_function_eV": 5.1, "largest_move_of_a_slab_atom_Å": 0.35, "the_last_copy_is_bonded": "F to 1 Si and 2 Ti", "the_last_copy's_wavenumbers_cm-1": "263 334 392", "structure_Å": "F 4.26 6.47 1.31; F -2.99 6.17 1.10; F 6.54 2.02 1.31; F 1.90 7.29 1.11; F -2.29 8.56 1.31; F -0.01 4.12 1.31; F 4.73 0.47 0.88; F 2.45 4.92 0.88; F 6.36 7.99 0.89; F 4.18 2.84 1.11; F -0.72 1.72 1.10; F 8.63 3.55 0.89"}}, {"copies": 14, "per_nm²": 14.4, "mean_of_all_copies_eV": {"rev-vdW-DF2": -3.72, "r²SCAN+rVV10": -3.95, "optB88-vdW": -3.79, "RPBE": -3.34}, "in_rev-vdW-DF2": {"copies_by_their_bonds": {"F to 1 Si and 1 Ti": 6, "F to 1 Si and 2 Ti": 5, "F to 1 Si": 2, "F to 2 Ti": 1}, "bonds_to_the_slab_Å": {"F–Si": "1.59 to 1.90", "F–Ti": "1.97 to 2.33"}, "to_the_nearest_other_copy_Å": "2.31 to 2.51", "mean_bader_charge_e": -0.82, "work_function_eV": 5.43, "largest_move_of_a_slab_atom_Å": 1.31, "the_last_copy_is_bonded": "F to 1 Si and 2 Ti", "the_last_copy's_wavenumbers_cm-1": "252 349 431", "structure_Å": "F -2.39 6.76 1.46; F 7.06 1.62 1.50; F 3.68 2.62 0.85; F -0.05 4.17 1.27; F 6.46 8.03 0.93; F 2.39 4.95 0.88; F 6.80 5.31 0.78; F 5.27 2.76 2.69; F 4.27 6.43 1.29; F 10.26 1.75 1.09; F 8.61 3.56 0.87; F 2.25 0.25 1.36; F 1.95 7.37 1.09; F 0.42 9.60 0.87"}}, {"copies": 16, "per_nm²": 16.4, "mean_of_all_copies_eV": {"rev-vdW-DF2": -3.74, "r²SCAN+rVV10": -3.95, "optB88-vdW": -3.82, "RPBE": -3.38}, "in_rev-vdW-DF2": {"copies_by_their_bonds": {"F to 1 Si and 2 Ti": 8, "F to 1 Si": 4, "F to 1 Si and 1 Ti": 4}, "bonds_to_the_slab_Å": {"F–Si": "1.59 to 2.08", "F–Ti": "2.08 to 2.32"}, "to_the_nearest_other_copy_Å": "2.38 to 2.46", "mean_bader_charge_e": -0.83, "work_function_eV": 5.5, "largest_move_of_a_slab_atom_Å": 1.44, "the_last_copy_is_bonded": "F to 1 Si and 2 Ti", "the_last_copy's_wavenumbers_cm-1": "249 311 444", "structure_Å": "F -2.44 7.24 2.76; F 7.26 1.70 1.52; F 3.71 2.74 0.88; F 0.15 4.89 1.52; F 6.84 8.10 0.87; F 2.82 5.25 0.87; F 7.61 5.85 0.88; F 5.37 2.66 2.76; F 3.09 7.11 2.76; F -0.18 2.80 2.76; F 4.99 6.15 1.52; F 9.88 1.41 0.88; F 9.11 3.66 0.87; F 2.42 0.44 1.52; F 1.43 7.19 0.87; F 0.54 9.69 0.87"}}, {"copies": 18, "per_nm²": 18.5, "mean_of_all_copies_eV": {"rev-vdW-DF2": -3.55, "r²SCAN+rVV10": -3.79, "optB88-vdW": -3.62, "RPBE": -3.12}, "in_rev-vdW-DF2": {"copies_by_their_bonds": {"F to 1 Si and 1 Ti": 7, "F to 1 Si and 2 Ti": 6, "F to 2 Ti": 3, "F to 1 Si": 2}, "bonds_to_the_slab_Å": {"F–Si": "1.59 to 1.84", "F–Ti": "1.96 to 2.34"}, "to_the_nearest_other_copy_Å": "2.24 to 2.52", "mean_bader_charge_e": -0.8, "work_function_eV": 5.77, "largest_move_of_a_slab_atom_Å": 1.26, "the_last_copy_is_bonded": "F to 1 Si and 2 Ti", "the_last_copy's_wavenumbers_cm-1": "340 384 431", "structure_Å": "F 4.68 6.13 1.49; F -2.65 7.04 1.76; F 6.74 1.95 1.38; F 2.87 7.26 2.62; F -2.66 9.30 1.29; F 0.23 4.14 1.33; F 4.45 1.15 1.44; F 2.68 5.15 0.79; F 6.19 8.05 1.04; F 4.84 3.49 1.09; F -0.19 1.84 1.14; F 8.80 3.43 0.93; F 8.84 0.69 0.78; F 7.00 5.31 0.77; F 2.62 2.69 0.73; F 1.38 6.97 0.76; F -1.11 5.83 0.42; F -0.56 8.10 0.32"}}], "denser_layers": "With 20 copies DFT's relaxations left no such layer: one of the slab's atoms left its site (1 start). So the last row is where the search ended, and a real layer may saturate before or after it.", "unevenness": "In rev-vdW-DF2 these counts lie above patches of a thinner and a denser layer: 6 (0.24 eV a cell), 8 (0.32 eV a cell), 10 (0.46 eV a cell), 12 (0.45 eV a cell), 14 (0.44 eV a cell). Either the copies gather into islands, or the denser layer rebuilds the face, or the cell or the search missed a lower arrangement.", "lower_structures": ["In rev-vdW-DF2, with 18 in the cell, a start in which one of the slab's atoms left its site ended 3.62 eV a cell lower, so that layer is at best metastable."], "whether_the_methods_agree_on_further_copies": {"margin_eV": 0.05, "on_each_member's_sign": {"agree": 6, "disagree": 0}, "on_each_pair's_order": {"agree": 12, "disagree": 0, "too_close_to_tell": 3}}, "doubts": ["Some of these results are doubtful; see the notes after them."], "notes_on_the_results": {"doubts": ["With 14, 16, 18 in the cell, atoms of the slab move by up to 1.4 Å, which the listed structures don't show. So those energies include a lifting of atoms or a rebuilding of the face, which wasn't searched for itself. They can lie several eV a cell above the lowest, so no further copy's energy is listed between such a row and the next."]}, "run_times": ["a search for a fragment's layers with the learned potential PET-MAD (87 atoms): 3,294 s on 16 vCPUs (AMD EPYC).", "anneals by molecular dynamics, and relaxations with a learned potential, and not DFT, 10 runs (65 to 84 atoms): 76 to 209 s each on one shared H100.", "relaxations with a learned potential, and not DFT, 10 runs (65 to 84 atoms): 1 to 2 s each on one shared H100.", "rev-vdW-DF2 relaxation of a slab in our DFT code, 34 runs (64 to 84 atoms): 23 to 402 s each on 16 vCPUs (AMD EPYC, Intel Xeon).", "rev-vdW-DF2 single point on a slab in our DFT code, with a search for lower electronic states, 11 runs (64 to 82 atoms): 60 to 378 s each on 16 vCPUs (AMD EPYC, Intel Xeon).", "r²SCAN+rVV10 single point on a slab in our DFT code, with a search for lower electronic states, 10 runs (64 to 82 atoms): 99 to 346 s each on 16 vCPUs (AMD EPYC, Intel Xeon).", "optB88-vdW single point on a slab in our DFT code, with a search for lower electronic states, 10 runs (64 to 82 atoms): 25 to 72 s each on 16 vCPUs (AMD EPYC, Intel Xeon).", "RPBE single point on a slab in our DFT code, with a search for lower electronic states, 10 runs (64 to 82 atoms): 19 to 91 s each on 16 vCPUs (AMD EPYC, Intel Xeon).", "rev-vdW-DF2 force constants of an adsorbate by finite differences in our DFT code, 9 runs (65 to 82 atoms): 49 to 187 s each on 16 vCPUs (AMD EPYC, Intel Xeon)."]}